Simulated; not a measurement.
{"formula": "V6MnRu5", "space_group": "Immm", "property": "Bader charges", "method": {"name": "r²SCAN, with Bader's analysis of the density", "program": "our DFT code", "known_error": "In our tests on over 100 crystals, our DFT code's and VASP's mean charges of an element differed by 0.01 e in the median, and by about 0.3 e at most, in perchlorates, where our DFT code's match a calculation with all the electrons."}, "notes": ["Sites are numbered by element in the order of the structure's list, and are given only where an element's atoms differ by 0.05 e or more.", "A Bader charge is not an oxidation state: in a salt it's usually smaller, and in an alloy it also counts how the atoms share the space.", "Our own script averages the atoms' charges, and gives any maximum of the density on a bond between two like atoms of a non-metal or metalloid to those atoms.", "Electrons between the atoms, as in an electride, count as an atom's unless the density has a maximum there.", "The remaining notes are on the crystal's structure and ground state.", "r²SCAN can give a metal moments that are too large, or that the real one lacks, and can choose the wrong order."], "structure": {"cell": {"a": 4.211, "b": 5.983, "c": 12.688}, "sites": [["V", "4g", 0, 0.2439, 0], ["V", "8l", 0, 0.2539, 0.3375], ["Mn", "2b", 0, 0.5, 0.5], ["Ru", "2c", 0.5, 0.5, 0], ["Ru", "4i", 0, 0, 0.1694], ["Ru", "4j", 0.5, 0, 0.3317]], "relaxed_in": "r²SCAN", "starting_structure": "a calculated one from the Alexandria database"}, "values": {"mean_charges_e": {"V": 1.04, "Mn": -0.35, "Ru": -1.18}, "charges_of_unlike_sites_e": {"V1": 1.0, "V2": 1.06, "Ru1": -1.25, "Ru2": -1.22, "Ru3": -1.1}, "mean_basin_volumes_Å3": {"V": 9.6, "Mn": 13.2, "Ru": 17.8}}, "ground_state": {"method": "r²SCAN", "program": "our DFT code", "energy_above_hull_meV_per_atom": 59, "magnetic_order": "ferrimagnetic"}, "run_times": {"this_property": ["Our DFT code, r²SCAN single point with Bader charges (12 atoms, 540 k-points, spin-polarised): 43 s on 16 vCPUs (AMD EPYC)."]}}